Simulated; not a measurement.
{"formula": "InS", "space_group": "R3m", "property": "point defect", "of": {"defect": "O on S's site", "site": ["S", "3a", 0, 0, 0.4959]}, "method": {"name": "HSE06 supercell at one k-point, with the atoms held where r²SCAN+rVV10 left them after a search in PBEsol, and corrected for its size", "program": "VASP 6.6.1, with our DFT code for the band gap and the permittivities, and pydefect 0.10.1 for the correction"}, "notes": ["Charges from +2 to −2 were calculated, in a supercell of 48 atoms whose images lie 11.4 Å apart. There, at one mean-value k-point, away from Γ, VASP relaxed 18 defect structures with PBEsol, and then, with r²SCAN+rVV10, the best at each charge that the defect held. A relaxation stops, often at its first step in the second functional, once it is predicted to gain under 4 meV more in the first or 8 meV in the second, and that gain is counted. One that runs out of steps may have up to 50 meV left. The size correction (after Kumagai and Oba) uses a static permittivity of 6.7 to 9.8 by axis. Of two sites it is on the one that is lowest at a charge of 0, by 0.00 eV in PBEsol. Its other charges were started only there, and on another site its levels may differ.", "VASP then ran HSE06 on one of the defect's structures and on the perfect cell, with the atoms held. Those are the states that were stable in r²SCAN or might become so, and the hybrid hasn't tested any other charge. The valence-band top is the perfect cell's highest level, moved by r²SCAN's step from its k-point to the true top, and the gap of 1.7 eV is HSE06's by our DFT code.", "An electron that might trap itself beside it wasn't sought. Only the nearest neighbours are listed, so longer bonds may be left out.", "The remaining notes are on the crystal's structure and ground state.", "The gap in r²SCAN+rVV10 is typically 20 to 30% too narrow, by our tests."], "structure": {"cell": {"a": 3.869, "c": 24.354}, "sites": [["In", "3a", 0, 0, 0], ["In", "3a", 0, 0, 0.1146], ["S", "3a", 0, 0, 0.2853], ["S", "3a", 0, 0, 0.4959]], "relaxed_in": "r²SCAN+rVV10", "starting_structure": "a calculated one from the Open Quantum Materials Database"}, "values": {"host_band_gap_eV": 1.66, "stable_charges": [0], "transition_levels": []}, "ground_state": {"method": "r²SCAN+rVV10", "program": "our DFT code", "energy_above_hull_meV_per_atom": 14, "magnetic_order": "none"}, "notes_on_the_results": {"notes": ["The defect is neutral at every Fermi level, with no level found in the gap. No positive state was found to be stable in the gap. No negative state was found to be stable in the gap.", "Counting from the valence-band top, the study from r²SCAN+rVV10's energies, in the same gap, has no level in the gap.", "At a charge of 0, it has 3 In at 2.16 Å, where S had 3 In at 2.52 Å, and lies 0.6 Å off the site.", "The remaining notes are on the crystal's structure and ground state.", "The crystal lies 14 meV per atom above another structure of this formula, a measured one (COD 1540925) in space group Pnnm."], "on_the_method": {"known_error": "This sort of defect wasn't checked systematically, but donors' levels deeper than 0.1 eV were 0.3 eV from measured ones on average, and anion vacancies' 0.5 eV."}}, "run_times": {"this_property": ["Our DFT code, r²SCAN single point, 2 runs (4 atoms): 6 s (100 k-points) and 9 s (432 k-points) on 4 vCPUs (AMD EPYC).", "Our DFT code, r²SCAN single point with band energies, 2 runs (4 atoms, 100 k-points): 6 s (bands at 3 k-points) and 9 s (bands at 82 k-points) on 4 vCPUs (AMD EPYC).", "Our DFT code, HSE06 single point with band energies (4 atoms, 196 k-points, bands at 1 k-point): 36 s on 16 vCPUs (AMD EPYC).", "Our DFT code, r²SCAN single point with band energies (4 atoms, 256 k-points, bands at 4 k-points): 6 s on 4 vCPUs (AMD EPYC).", "Our DFT code, r²SCAN DFPT Γ-point phonons, permittivity and Born charges with their ground state (4 atoms, 256 k-points, 1,372-point k-mesh for the density and further k-points of its own for the field's response): 35 s on 16 vCPUs (AMD EPYC).", "pydefect, finite-size charge corrections, 17 runs: 2 s each on 4 vCPUs (Intel Xeon), summing to 34 s.", "Its runs, timed or not, include those on the perfect crystal, and the semilocal search for the defect's structures."]}}